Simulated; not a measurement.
{"formula": "MgHgTe2", "space_group": "P-4m2", "property": "large polarons", "method": {"name": "r²SCAN+rVV10, by Fröhlich's model and Feynman's solution of it, from the band masses, the Born charges and the vibrations at Γ, with the response to a field in r²SCAN", "program": "dft", "known_error": "In our tests on six simple semiconductors and halides, the electrons' coupling lay within 20% of the value that follows from measurements in five (listed by Devreese, arXiv:cond-mat/0004497) and was half of it in CuCl (whose measured phonon we took from memory), and holes, edges of d or f bands and compounds of Pb, Bi or Po weren't tested."}, "notes": ["Spin–orbit coupling is left out. Where an edge is made of the levels of Hg or Te, other than s levels, it can change that carrier's mass severalfold, and the other values change with the mass.", "Masses are in electron masses, at the polar phonons' energy from each band edge, and α is the Fröhlich coupling. The model leaves out short-range forces, which can trap a carrier whatever its α.", "The remaining notes are on the crystal's structure and ground state.", "Without spin–orbit coupling, a narrow gap in r²SCAN+rVV10 of a compound of Sb, Te, Hg or Tl can be too wide as well as too narrow.", "With spin–orbit coupling a gap in r²SCAN+rVV10 is usually too narrow, so it needn't be nearer the real one than the gap without."], "caution": "Some of these results are doubtful; see the notes after them.", "structure": {"cell": {"a": 4.606, "c": 6.416}, "sites": [["Mg", "1a", 0, 0, 0], ["Hg", "1c", 0.5, 0.5, 0.5], ["Te", "2g", 0, 0.5, 0.2432]], "relaxed_in": "r²SCAN+rVV10", "starting_structure": "a calculated one from the Open Quantum Materials Database"}, "values": {"electron_frohlich_coupling": null, "electron_polaron_binding_meV": null, "electron_polaron_mass_m_e": null, "hole_frohlich_coupling": null, "hole_polaron_binding_meV": null, "hole_polaron_mass_m_e": null, "mean_longitudinal_polar_phonon_meV": null}, "ground_state": {"method": "r²SCAN+rVV10", "program": "dft", "energy_above_hull_meV_per_atom": 15, "magnetic_order": "none"}, "notes_on_the_results": {"notes": ["A polar vibration is so soft that the coupling depends on small errors in the forces. The lowest polar one lies at 28 cm⁻¹, and its kinetic energy is 56% Te, 33% Hg and 12% Mg. Adding (2.5 meV)² to the square of each vibration's energy changes the coupling by more than our limit of 8%.", "ε∞ is 7.91 and ε₀ is 13.4, and 1/ε∞ − 1/ε₀, as a mean over directions, is 0.0517. The longitudinal polar modes that screen most lie between 4 and 34 meV. One mean stands for them only roughly. Of all this, only ε∞ counts as a value.", "Electrons, at Γ: the conductivity mass is 0.10, and α uses ⟨√m⟩² = 0.10. Summed over the polar modes, α is 0.57, and with a mean phonon of 14 meV the length √(ħ/2mω) is 52.1 Å. The polaron is bound by 7.8 meV, and its mass is 0.11. None of these numbers for the electrons counts as a value, since they rest on that soft vibration.", "Holes, at Γ: the conductivity mass is 0.51, and α uses ⟨√m⟩² = 0.47, over 2 bands. Summed over the polar modes, α is 1.21, and with a mean phonon of 14 meV the length √(ħ/2mω) is 24.4 Å. The polaron is bound by 16.8 meV, and its mass is 0.66. With the band's anisotropy, the coupling is taken to add to the polaron's mass as α = 1.39 would in a round band. By direction and band, the masses run from about 0.085 to 2.1 or more, so one mass stands for them only roughly. None of these numbers for the holes counts as a value, since they rest on that soft vibration.", "With so narrow a calculated gap, ε∞ and a light band's mass can be far off, and the polarons' values with them."]}, "run_times": {"this_property": ["r²SCAN+rVV10 finite-difference Γ-point phonons with their ground state (4 atoms, 150 k-points): 18 s on 16 vCPUs (AMD EPYC).", "r²SCAN DFPT permittivity and Born charges with their ground state (4 atoms, 150 k-points, 700-point k-mesh for the density and further k-points of its own for the field's response): 96 s on 4 vCPUs (AMD EPYC).", "r²SCAN+rVV10 single point with band energies (4 atoms, 64 k-points, bands at 49 k-points): 9 s on 4 vCPUs (AMD EPYC).", "Together these used 12 vCPU-minutes."]}}